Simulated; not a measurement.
{"formula": "ZrO2", "space_group": "Pca2_1", "property": "point defect", "of": {"defect": "P on O's site", "site": ["O", "4a", 0.1342, 0.4323, 0.3582]}, "method": {"name": "HSE06 supercell at one k-point, with the atoms relaxed from where r²SCAN left them after a search in PBEsol, and corrected for its size, with r²SCAN's changes of energy in a larger supercell of 192 atoms", "program": "VASP 6.6.1, with our DFT code for the band gap and the permittivities, and pydefect 0.10.1 for the correction", "known_error": "This sort of defect wasn't checked systematically, but donors' levels deeper than 0.1 eV were 0.3 eV from measured ones on average, and anion vacancies' 0.5 eV; those tests had no larger supercell and no relaxation in the hybrid. This method failed a later check on impurities of many sorts, though it would have passed without the cases in Ge. It missed 11 of 52 measured levels, and we allowed at most a fifth. With each missed one put at a band edge, it was off by 17% of the gap on average, and a guess of mid-gap by 24%. That leaves out 54 more, which it hadn't settled or hadn't been run for. Of the 33 in hosts other than Ge it missed 2, and was off by 9%, against that guess's 24%."}, "notes": ["The remaining notes are on the crystal's structure and ground state.", "The gap in r²SCAN is typically 20 to 30% too narrow, by our tests."], "caution": "Some of these results are doubtful; see the notes after them.", "values": {"host_band_gap_eV": 5.51, "stable_charges": [3, 1, -1], "further_charges_may_be_stable": true, "transition_levels": [{"charges": "+3/+1", "above_valence_band_eV": 2.94, "below_conduction_band_eV": 2.56}, {"charges": "+1/-1", "above_valence_band_eV": 3.31, "below_conduction_band_eV": 2.19}]}, "structure": {"cell": {"a": 5.287, "b": 5.073, "c": 5.098}, "sites": [["Zr", "4a", 0.0306, 0.2336, 0], ["O", "4a", 0.1342, 0.4323, 0.3582], ["O", "4a", 0.2294, 0.9637, 0.7512]], "relaxed_in": "r²SCAN", "starting_structure": "a calculated one from the Materials Project"}, "ground_state": {"method": "r²SCAN", "program": "our DFT code", "energy_above_hull_meV_per_atom": 17, "magnetic_order": "none"}, "notes_on_the_results": {"notes": ["Charges from +3 to −1 were calculated, in a supercell of 96 atoms whose images lie 10.6 Å apart. There, at one mean-value k-point, away from Γ, VASP relaxed 69 defect structures with PBEsol, and then, with r²SCAN, the best at each charge that the defect held. A relaxation stops, often at its first step in the second functional, once it is predicted to gain under 4 meV more in the first or 8 meV in the second, and that gain is counted. One that runs out of steps may have up to 50 meV left. The size correction (after Kumagai and Oba) uses a static permittivity of 22 to 28 by axis. Each of two sites of O had its own search through the charges. The numbers here are for the site O1, on which the defect costs least in r²SCAN, to within 0.05 eV, at a charge of +1.", "VASP then relaxed the perfect cell and five of the defect's structures in HSE06, on the same lattice. The perfect cell's atoms moved by up to 0.02 Å, which gained 0.04 eV, and the defect's structures were given the same moves beforehand. The valence-band top is the perfect cell's highest level, moved by r²SCAN's step from its k-point to the true top. The gap of 5.51 eV is HSE06's by our DFT code on r²SCAN's structure, plus the 0.01 eV by which relaxing widened it at the cell's k-point.", "With r²SCAN, VASP also relaxed the states that are stable or nearly so in a larger supercell, of 192 atoms whose images lie 14.4 Å apart, and corrected them likewise. That changed their energies by +0.11 eV at +3, 0.00 eV at +2, +0.02 eV at +1, +0.01 eV at 0 and +0.01 eV at −1. HSE06 wasn't run in that cell, and its energies at those charges are given the same changes.", "As the Fermi level rises through the gap, the defect's charge goes from +3 to +1, then −1. (+3/+1) lies 2.94 eV above the valence-band top and 2.56 eV below the conduction-band bottom. It takes more than one electron at once (negative U), and there the charge +2 lies 0.51 eV higher. (+1/−1) lies 3.31 eV above the valence-band top and 2.19 eV below the conduction-band bottom. It takes more than one electron at once (negative U), and there the charge 0 lies 0.22 eV higher.", "Counting from the valence-band top, the study from r²SCAN's energies, in HSE06's gap of 5.50 eV on r²SCAN's structure, has (+3/+1) at 2.83 eV; (+1/−1) at 3.21 eV.", "At a charge of −1, it has 4 Zr at 2.38 to 2.80 Å and 5 O at 2.64 to 2.87 Å, where O had 3 Zr at 2.04 to 2.16 Å and 5 O at 2.54 to 3.00 Å, and lies 0.6 Å off the site. At a charge of +1, it has 1 O at 1.72 Å, where O had 3 Zr at 2.04 to 2.16 Å (of which 3 Zr are now 2.47 to 2.55 Å away), and lies 0.8 Å off the site. At a charge of +3, it has 2 O at 1.64 Å, where O had 3 Zr at 2.04 to 2.16 Å (of which 3 Zr are now 2.37 to 3.41 Å away), and lies 1.2 Å off the site.", "The defect's own relaxation in HSE06 gained 0.02 eV at +3, 0.04 eV at +2, 0.03 eV at +1, 0.03 eV at 0 and 0.03 eV at −1.", "The following capture's numbers are only for information, and aren't settled, since one of its two states isn't counted as stable. At a charge of −1 the defect can capture a hole from the valence-band top, which frees 3.09 eV. The atoms then move, by 2.1 amu^½ Å in mass-weighted distance, and give 0.87 eV to phonons, so the emission peaks at 2.22 eV. Of that relaxation, 0.30 eV is the correction for the cell's size, mostly for the ions' polarisation beyond it. The motion and its forces are only those within the cell. By the forces that set off that motion, the phonons' mean energy is 60 meV, and so the Huang–Rhys factor is 15. That makes the band 0.54 eV wide at half its height in the cold, and 0.60 eV at 300 K. The two states' parabolas cross 1.4 eV up, which is the classical barrier to capture without light. Any error in HSE06's gap passes into these energies. This capture is at the level (0/−1), 3.09 eV above the valence-band top and 2.41 eV below the conduction-band bottom. That isn't among the levels above, since the state at a charge of 0 misses being stable by 0.22 eV where it comes nearest. In that state, with one unpaired electron and 53% of the atoms' spin on one P, it has 3 Zr at 2.40 to 2.54 Å and 5 O at 2.63 to 2.86 Å, where O had 3 Zr at 2.04 to 2.16 Å and 4 O at 2.54 to 3.00 Å, and lies 0.5 Å off the site.", "The levels on the other site are only for information, and are from r²SCAN's energies in the first supercell, counted from HSE06's valence-band top. On O2 it costs 0.05 eV less in mid-gap, and has (+3/+1) at 3.15 eV; (+1/−1) at 3.35 eV.", "No charge more positive than +3 was calculated, though it may reach one, so a level may be missing. Only the nearest neighbours are listed, so longer bonds may be left out. An element's sites are numbered in the order in which the structure lists them.", "HSE06 often makes so wide a gap too narrow, by a few tenths of an eV or, in the widest, by over 2 eV, so levels may lie further from one edge or both than is given, and one just inside the true gap may be missed.", "The functionals r²SCAN, HSE06 and DD-RSH-CAM agree that this defect can turn positive (a donor level) or negative (an acceptor level), and that it is stable at a charge of +3, +1 and −1. A level counts here however deep it is, and needn't dope the crystal. Further charges may be stable in each. Of the levels that can be compared, (+3/+1) differs most: r²SCAN, HSE06 and DD-RSH-CAM put it 51%, 53% and 56% of the way up their gaps, and differ by 5% of the gap. These results aren't independent: each hybrid starts from r²SCAN's structures and spins and tries no other charge, and r²SCAN takes HSE06's band edges.", "The remaining notes are on the crystal's structure and ground state.", "The crystal lies 17 meV per atom above another structure of this formula, a measured one (COD 2300296) in space group P2_1/c."]}, "run_times": {"this_property": ["Our DFT code, r²SCAN single point (12 atoms, 72 k-points): 4 s on 4 vCPUs (AMD EPYC).", "Our DFT code, HSE06 single point with band energies (12 atoms, 36 k-points, bands at 8 k-points): 55 s on 16 vCPUs (Intel Xeon).", "Our DFT code, r²SCAN single point with band energies (12 atoms, 128 k-points, bands at 4 k-points): 6 s on 4 vCPUs (AMD EPYC).", "Our DFT code, r²SCAN DFPT Γ-point phonons, permittivity and Born charges with their ground state (12 atoms, 72 k-points, further k-points of its own for the field's response): 13 s on 16 vCPUs (AMD EPYC).", "pydefect, finite-size charge corrections, 80 runs: 1 to 4 s each on 4 vCPUs (AMD EPYC), summing to 2.8 min.", "Its runs, timed or not, include those on the perfect crystal, and the semilocal search for the defect's structures."]}}